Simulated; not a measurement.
{"formula": "La4Co4Ga", "space_group": "C2/m", "property": "relaxed structure and formation energy", "method": {"name": "r²SCAN", "program": "dft", "known_error": "On magnetic metals in our tests, it missed measured formation enthalpies by 0.08 eV per atom and volumes by 2% on average. Its competing phases and elements may have used any of our builds. Put on one zero, their energies agreed within 0.13 meV per atom in nine of ten, but about one magnetic run in fifty ended in another state."}, "notes": ["The hull is built from a list of measured and predicted phases of these elements, in the same method. Most of those were relaxed by a learned potential and then loosely by DFT, which in a few left the potential's cell as it was.", "In our tests the cohesive energies of 22 transition metals missed by 0.4 eV per atom on average, and a compound carries its elements' errors in proportion.", "The states at the Fermi level are averaged over about 0.1 eV.", "A label such as La1 counts that element's sites, in the structure's order.", "The formation energy is relative to double hcp La, ferromagnetic fcc Co (lower in r²SCAN than its usual form) and α-Ga.", "Our list of phases has no other structure of this formula, so none was compared.", "r²SCAN puts the magnetic metals Cr, Fe and Co too low in energy beside many of their compounds, so one that has been made can seem unstable, most of all where that element is among its competing phases. In our tests, the formation energies of CoSb, Co₂P, Zr₂Co, HfCo₂, FeGe, FeSi and Cr₃Si lay about 0.1 to 0.2 eV per atom above measured ones, but those of Pt's alloys with Cr or Fe (CrPt₃, FePt, FePt₃ and Fe₃Pt) lay about as far below.", "r²SCAN can give a metal moments that are too large, or that the real one lacks, and can choose the wrong order."], "values": {"formation_energy_eV_per_atom": -0.115, "energy_above_hull_meV_per_atom": 87, "cohesive_energy_eV_per_atom": 4.28, "band_gap_eV": 0.0, "states_at_fermi_level_per_eV_per_atom": 0.72, "unenhanced_sommerfeld_coefficient_mJ_per_K2_per_mol_of_atoms": 1.71, "density_g_per_cm3": 7.18, "volume_Å3_per_atom": 22.14, "magnetic_order": "antiferromagnetic", "kind_of_order_is_decided_in_this_method": true, "net_moment_μB_per_formula_unit": 0.0, "dimensions_of_bonding": 3, "is_polar": false, "nearest_neighbours_Å": {"Co–Co": 2.33, "Co–Ga": 2.5, "La–Co": 2.87}, "neighbours": {"La1": "7 Co at 2.87 to 3.52 Å, 1 Ga at 3.24 Å and 7 La at 3.57 to 3.88 Å", "La2": "6 Co (2 at 3.01, 1 at 3.07 and 3 at 3.15 Å), 3 Ga (1 at 3.23 and 2 at 3.58 Å) and 6 La (3 at 3.57, 2 at 3.67 and 1 at 3.88 Å)", "Co1": "2 Co at 2.33 Å (141° apart) and 7 La at 2.87 to 3.52 Å", "Co2": "2 Co at 2.33 and 2.48 Å, 2 Ga at 2.50 Å and 6 La (1 at 3.07, 3 at 3.15 and 2 at 3.17 Å)", "Ga": "4 Co at 2.50 Å and 8 La (2 at 3.23, 2 at 3.24 and 4 at 3.58 Å) [icosahedron]"}, "lowest_mixture_of_other_formulas": [{"formula": "LaCo3", "space_group": "R-3m", "share_of_atoms": 0.37, "formation_energy_eV_per_atom": -0.036, "structure_is_from": "Alexandria"}, {"formula": "LaCo", "space_group": "P6_3/mmc", "share_of_atoms": 0.333, "formation_energy_eV_per_atom": -0.07, "structure_is_from": "our own calculations"}, {"formula": "La5Ga3", "space_group": "P4/ncc", "share_of_atoms": 0.296, "formation_energy_eV_per_atom": -0.557, "structure_is_from": "the Materials Project"}], "energy_above_that_mixture_meV_per_atom": 87}, "structure": {"cell": {"a": 10.799, "b": 4.332, "c": 9.019, "beta": 109.19}, "sites": [["La", "4i", 0.1187, 0, 0.3799], ["La", "4i", 0.2244, 0, 0.8351], ["Co", "4i", 0.441, 0, 0.3664], ["Co", "4i", 0.4741, 0, 0.1242], ["Ga", "2a", 0, 0, 0]], "relaxed_in": "r²SCAN", "before_relaxation": {"source": "a guess, made by putting other elements into another crystal's structure, and relaxing or resizing it with learned potentials", "space_group": "C2/m", "cell": {"a": 10.489, "b": 4.363, "c": 9.252, "beta": 109.56}, "sites": [["La", "4i", 0.1234, 0, 0.3798], ["La", "4i", 0.2218, 0, 0.8341], ["Co", "4i", 0.4533, 0, 0.3666], ["Co", "4i", 0.4744, 0, 0.1239], ["Ga", "2a", 0, 0, 0]]}}, "notes_on_the_results": {"notes": ["DFT reaches this structure both by itself and after a learned potential has taken the relaxation's first steps. No distortion of lower symmetry was looked for, except any that an order of spins or orbitals brings, so the crystal may be unstable against one."]}, "run_times": {"relaxation_and_ground_state": ["The learned potential PET-OMat, first guess at the structure, which DFT may not use (9 atoms): 9 s on 4 vCPUs (AMD EPYC).", "r²SCAN single point, 3 runs (9 atoms): from 20 s to 21 s (both of those: 48 k-points, spin-polarised) on 4 vCPUs (AMD EPYC), summing to 61 s.", "r²SCAN single point, 28 runs (spin-polarised): from 14 s (9 atoms, 240 k-points, light settings) to 76 s (18 atoms, 120 k-points, light settings) on 16 vCPUs (AMD EPYC), summing to 15 min.", "r²SCAN relaxation, 3 runs (spin-polarised): from 11 s (9 atoms, 72 k-points, 4 steps) to 88 s (18 atoms, 100 k-points, 8 steps) on 16 vCPUs (AMD EPYC), summing to 2.4 min.", "r²SCAN single point with band energies (18 atoms, 240 k-points, bands at 190 k-points, spin-polarised): 1.8 min on 16 vCPUs (AMD EPYC).", "Together these used 5.1 vCPU-hours."]}}